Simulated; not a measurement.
{"formula": "PbPu2Cl8", "space_group": "C2/m", "property": "band gap", "method": {"name": "HSE06, without phonons or spin–orbit coupling", "program": "dft", "known_error": "We have no test on such magnets, and in our tests on four magnetic dioxides of actinides HSE06 missed the measured gap by 0.3 eV on average."}, "notes": ["Whether the gap is direct is judged in the zone of the magnetic cell, which is twice as large as the crystal's primitive cell and folds its bands.", "Spin–orbit coupling, which is left out, splits a partly filled f shell, and may change this gap markedly.", "The remaining notes are on the crystal's structure and ground state.", "A partly filled 5f shell has several states in r²SCAN, and a calculation can end in one that is up to 0.1 eV per atom above the lowest, with another gap and another ranking of the magnetic orders.", "r²SCAN puts the filled 5f levels of plutonium too high and the empty ones too low, so the real gap may be much wider than r²SCAN's, as it was by 1.5 to 2 eV in our tests of three dioxides.", "r²SCAN+rVV10 can choose the wrong magnetic order, or give one to a crystal that really has none."], "caution": "The crystal's structure or ground state is in some doubt; see the notes after the results.", "values": {"band_gap_eV": 3.48, "gap_type": "indirect, but nearly direct", "least_direct_gap_eV": 3.5, "band_gap_with_spin_orbit_eV": null}, "structure": {"cell": {"a": 11.414, "b": 8.68, "c": 6.938, "beta": 103.06}, "sites": [["Pb", "2a", 0, 0, 0], ["Pu", "4i", 0.3219, 0, 0.5515], ["Cl", "4i", 0.2009, 0, 0.8372], ["Cl", "4i", 0.4382, 0, 0.2487], ["Cl", "8j", 0.1362, 0.1899, 0.3261]], "relaxed_in": "r²SCAN+rVV10", "starting_structure": "a calculated one from the Alexandria database"}, "ground_state": {"method": "r²SCAN+rVV10", "program": "dft", "energy_above_hull_meV_per_atom": 86, "band_gap_eV": 0.99, "band_gap_with_spin_orbit_eV": 0.81, "magnetic_order": "antiferromagnetic"}, "notes_on_the_results": {"notes": ["HSE06 with spin–orbit coupling isn't set up here for magnets. The change that the coupling makes in r²SCAN+rVV10 would leave a gap of 3.30 eV, but what it does to this partly filled shell there needn't hold in HSE06.", "The remaining notes are on the crystal's structure and ground state.", "The ground state's moments on plutonium are the spins alone, without the orbital moments that spin–orbit coupling brings. The real moments on plutonium, and their order, may be quite different, or they may vanish."]}, "run_times": {"this_property": ["HSE06 single point with band energies, 2 runs (22 atoms, 16 k-points, bands at 5 k-points, spin-polarised): 7.2 to 10 min each on 32 vCPUs (Intel Xeon).", "PBEsol+U single point, 2 runs (22 atoms, 9 k-points, spin-polarised): 28 to 67 s each on 4 vCPUs (Intel Xeon).", "PBEsol+U search for the lowest filling of the orbitals (22 atoms, 9 k-points, spin-polarised, light settings): 8.0 min on 4 vCPUs (Intel Xeon).", "Together these used 9.9 vCPU-hours."]}}